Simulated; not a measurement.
{"formula": "LaMg4Ga3", "space_group": "P4/mmm", "property": "electron–phonon coupling and superconductivity", "method": {"name": "Harmonic phonons and their coupling to the electrons by linear response in r²SCAN, without spin–orbit coupling, and then the isotropic Eliashberg equations, with an assumed μ* of 0.13, the conventional value (arXiv:cond-mat/9604124), which we take at the phonons' root mean square energy", "program": "dft", "known_error": "In our tests on 39 superconductors it gave 0.3 to 5.5 times the measured transition temperature, and typically 1.3 times, on 20 its λ was typically 1.5 times the value inferred from experiment, and a few metals that hardly superconduct, or don't, got transitions of up to 12 K."}, "notes": ["The mesh of phonons stands for a supercell 13 Å wide. The electrons' smearing of 0.4 eV, with which the phonons were calculated, can hide a weak charge-density wave. For the sums over the Fermi surface, the phonons and their coupling were interpolated onto a much denser mesh.", "A transition temperature of zero means that none was found down to 0.1 K."], "values": {"electron_phonon_coupling_lambda": 0.26, "lambda_by_the_element_that_moves": {"La": 0.06, "Mg": 0.09, "Ga": 0.11}, "three_lowest_branches_share_of_lambda_percent": 21, "most_strongly_coupled_share_of_the_zone_that_gives_half_of_lambda_percent": 37, "superconducting_temperature_K": 0.0, "superconducting_temperature_at_other_mu_star_K": {"0.10": 0, "0.16": 0}, "superconducting_temperature_anisotropic_K": 0.0, "sommerfeld_coefficient_with_phonon_enhancement_mJ_per_K2_per_mol_of_formula_units": 7.5, "states_of_both_spins_at_fermi_level_per_eV_per_atom": 0.32, "plasma_energy_eV": 4.4, "root_mean_square_fermi_speed_1e6_m_per_s": 0.73, "coupling_weighted_logarithmic_mean_phonon_energy_meV": 15, "coupling_weighted_root_mean_square_phonon_energy_meV": 20, "lambda_times_mean_square_phonon_energy_meV2": 99, "phonon_energy_below_which_half_of_lambda_lies_meV": 13, "highest_phonon_energy_meV": 36}, "structure": {"cell": {"a": 4.508, "c": 8.875}, "sites": [["La", "1a", 0, 0, 0], ["Mg", "4i", 0, 0.5, 0.3222], ["Ga", "1b", 0, 0, 0.5], ["Ga", "2h", 0.5, 0.5, 0.136]], "relaxed_in": "r²SCAN", "starting_structure": "a calculated one from the Alexandria database"}, "ground_state": {"method": "r²SCAN", "program": "dft", "energy_above_hull_meV_per_atom": 0, "magnetic_order": "none"}, "notes_on_the_results": {"notes": ["With an eighth of the points on the mesh for the Fermi surface, λ comes out 1% lower. The full mesh's density of states is within 3% of the converged one. The phonons' own mesh wasn't refined. At q = (0, 0, 0.5), q = (0.5, 0, 0.5) and q = (0.5, 0.5, 0.5) in the reciprocal axes of the cell that is given, where a distortion would double the primitive cell, the phonons are merely interpolated, so an instability there could be missed."]}, "run_times": {"this_property": ["r²SCAN single point, 2 runs (8 atoms): 8 s (75 k-points) and 20 s (486 k-points) on 4 vCPUs (Intel Xeon).", "r²SCAN relaxation (8 atoms, 192 k-points, 4 steps): 20 s on 4 vCPUs (Intel Xeon).", "r²SCAN DFPT electron–phonon coupling with its ground state, Boltzmann resistivity and Eliashberg equations (8 atoms, 216 k-points, 8-point q-mesh, 4,096-point fine k- and q-mesh): 25 min on 60 vCPUs (Intel Xeon).", "Together these used 25 vCPU-hours."]}}